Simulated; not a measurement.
{"formula": "Y3ScSe4", "space_group": "Cmmm", "property": "relaxed structure and formation energy", "method": {"name": "r²SCAN", "program": "dft", "known_error": "On compounds other than oxides and halides in our tests, it missed measured formation enthalpies by 0.06 eV per atom and volumes by 1.6% on average. Its competing phases and elements may have used any of our builds. Put on one zero, their energies agreed within 0.13 meV per atom in nine of ten, but about one magnetic run in fifty ended in another state."}, "notes": ["A learned potential took the relaxation's first steps, and DFT finished it. No distortion of lower symmetry was looked for, except any that an order of spins or orbitals brings, so the crystal may be unstable against one.", "The hull is built from a list of measured and predicted phases of these elements, in the same method. Most of those were relaxed by a learned potential and then loosely by DFT, which in a few left the potential's cell as it was.", "In our tests the cohesive energies of 22 transition metals missed by 0.4 eV per atom on average, and a compound carries its elements' errors in proportion.", "The states at the Fermi level are averaged over about 0.1 eV.", "A label such as Y1 counts that element's sites, in the structure's order.", "The formation energy is relative to hcp Y (ferromagnetic in r²SCAN, unlike the real metal; the moments lower that metal by about 40 meV per Y atom), hcp Sc (ferromagnetic in r²SCAN, unlike the real metal; the moments lower that metal by about 40 meV per Sc atom) and trigonal Se.", "Our list of phases has no other structure of this formula, so none was compared."], "values": {"formation_energy_eV_per_atom": -1.947, "energy_above_hull_meV_per_atom": 20, "cohesive_energy_eV_per_atom": 5.26, "band_gap_eV": 0.0, "states_at_fermi_level_per_eV_per_atom": 0.52, "unenhanced_sommerfeld_coefficient_mJ_per_K2_per_mol_of_atoms": 1.23, "density_g_per_cm3": 5.65, "volume_Å3_per_atom": 23.04, "magnetic_order": "none", "dimensions_of_bonding": 3, "is_polar": false, "nearest_neighbours_Å": {"Sc–Se": 2.79, "Y–Se": 2.85}, "neighbours": {"Y1": "6 Se at 2.90 Å [YSe₆ octahedron]", "Y2": "6 Se at 2.85 Å [YSe₆ octahedron]", "Sc": "6 Se at 2.79 Å [ScSe₆ octahedron]", "Se1": "2 Sc at 2.79 Å and 4 Y (2 at 2.85 and 2 at 2.90 Å)", "Se2": "1 Sc at 2.79 Å and 5 Y (4 at 2.85 and 1 at 2.90 Å)"}, "lowest_mixture_of_other_formulas": [{"formula": "YSe", "space_group": "P6_3/mmc", "share_of_atoms": 0.75, "formation_energy_eV_per_atom": -2.01, "structure_is_from": "OQMD"}, {"formula": "ScSe", "space_group": "P6_3/mmc", "share_of_atoms": 0.25, "formation_energy_eV_per_atom": -1.836, "structure_is_by_analogy": true}], "energy_above_that_mixture_meV_per_atom": 20}, "structure": {"cell": {"a": 8.051, "b": 11.382, "c": 4.024}, "sites": [["Y", "2a", 0, 0, 0], ["Y", "4f", 0.25, 0.25, 0.5], ["Sc", "2b", 0.5, 0, 0], ["Se", "4h", 0.26, 0, 0.5], ["Se", "4i", 0, 0.2551, 0]], "relaxed_in": "r²SCAN", "before_relaxation": {"source": "a calculated one from the Alexandria database", "space_group": "Cmmm", "cell": {"a": 8.141, "b": 11.429, "c": 4.006}, "sites": [["Y", "2a", 0, 0, 0], ["Y", "4f", 0.25, 0.25, 0.5], ["Sc", "2b", 0.5, 0, 0], ["Se", "4h", 0.2607, 0, 0.5], ["Se", "4i", 0, 0.2554, 0]]}}, "notes_on_the_results": {"notes": ["Through its 6 Se, Y1 shares edges with 10 Y and 2 Sc, and corners with 6 Sc. Through its 6 Se, Y2 shares edges with 8 Y and 4 Sc, and corners with 6 Y (Y–Se–Y 177 to 178°). Through its 6 Se, Sc shares edges with 10 Y and 2 Sc, and corners with 6 Y.", "The YSe in the mixture lies 3 meV per atom below a measured form, which is in space group Fm-3m (COD 1538958).", "The ScSe in the mixture lies 33 meV per atom below a measured form, which is in space group Fm-3m (COD 1537916).", "No lower state came from starting with parallel or opposed spins."]}, "run_times": {"relaxation_and_ground_state": ["The learned potential PET-MAD, first guess at the structure, which DFT may not use (8 atoms): 13 s on 4 vCPUs (AMD EPYC).", "r²SCAN single point, 8 runs (8 atoms): from 8 s (216 k-points, light settings) to 18 s (180 k-points, spin-polarised, light settings) on 4 vCPUs (AMD EPYC), summing to 1.8 min.", "r²SCAN single point, 4 runs (16 atoms, spin-polarised, light settings): from 11 s (90 k-points) to 20 s (160 k-points) on 16 vCPUs (AMD EPYC), summing to 60 s.", "r²SCAN relaxation, 2 runs (8 atoms, 4 steps): 8 s (224 k-points) and 12 s (432 k-points) on 16 vCPUs (AMD EPYC).", "r²SCAN single point with band energies (8 atoms, 250 k-points, bands at 185 k-points): 9 s on 16 vCPUs (AMD EPYC).", "Together these used 32 vCPU-minutes."]}}